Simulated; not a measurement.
{"formula": "C18H16Cl2N2O2", "space_group": "P-1", "property": "refractive index and optical absorption", "method": {"name": "r²SCAN+rVV10 by independent particles, moved to HSE06's gap, without excitons, local fields, phonons or spin–orbit coupling", "program": "dft", "known_error": "In our tests on three crystals of molecules or rare-gas atoms the refractive index was 6 to 9% too high, partly because their relaxed cells are denser than the measured ones."}, "notes": ["Local fields, which are strong in a molecule or a molecular ion, would lower the index most along its bonds, and can halve the birefringence, though they hardly changed a carbonate's.", "The onsets rest on HSE06's gap, which is too narrow in such crystals, and leave out excitons, which lower a real edge and so take back much of that error, or reverse it. In our two tests, that gap lay 0.3 and 0.4 eV above the measured edge of absorption.", "Coordinates of k are in the reciprocal axes of the conventional cell.", "The remaining notes are on the crystal's structure and ground state.", "In a crystal of molecules, the gap in r²SCAN+rVV10 was typically 35 to 45% narrower than by G₀W₀ in our tests."], "values": {"refractive_index_at_long_wavelengths": 1.76, "electronic_permittivity": 3.11, "refractive_index_at_589_nm": 1.8, "refractive_index_at_589_nm_by_polarisation": {"at 40° from b": 1.66, "at 19° from a": 1.81, "at 44° from c": 1.93}, "birefringence_at_long_wavelengths": 0.24, "birefringence_at_589_nm": 0.269, "abbe_number": 27, "onset_of_direct_absorption_at_1_per_μm_eV": 4.97, "onset_above_band_gap_eV": 0.11, "onset_of_direct_absorption_at_10_per_μm_eV": 5.03, "direct_absorption_at_589_nm_per_μm": 0, "efficiency_of_an_ideal_solar_cell_0.5_μm_thick_by_direct_absorption_percent": 0.0}, "structure": {"cell": {"a": 5.179, "b": 8.611, "c": 17.731, "alpha": 91.66, "beta": 89.84, "gamma": 92.64}, "sites": [["C", "2i", -0.0069, 0.0059, 0.4388], ["C", "2i", -0.0023, 0.2257, 0.2337], ["C", "2i", 0.0293, 0.8747, 0.829], ["C", "2i", 0.0337, 0.2657, 0.9734], ["C", "2i", 0.0695, 0.7331, 0.4946], ["C", "2i", 0.0926, 0.0957, 0.9672], ["C", "2i", 0.1077, 0.1992, 0.6627], ["C", "2i", 0.1371, 0.9043, 0.4951], ["C", "2i", 0.1423, 0.0183, 0.0457], ["C", "2i", 0.1587, 0.1232, 0.1147], ["C", "2i", 0.1749, 0.0649, 0.6228], ["C", "2i", 0.2157, 0.3246, 0.2403], ["C", "2i", 0.2531, 0.2576, 0.7236], ["C", "2i", 0.3754, 0.2256, 0.1226], ["C", "2i", 0.3918, 0.9889, 0.6461], ["C", "2i", 0.4049, 0.3266, 0.1846], ["C", "2i", 0.4679, 0.1794, 0.7452], ["C", "2i", 0.461, 0.9552, 0.2927], ["H", "2i", 0.0618, 0.7402, 0.353], ["H", "2i", 0.1485, 0.7746, 0.7226], ["H", "2i", 0.1379, 0.0849, 0.4133], ["H", "2i", 0.1996, 0.9524, 0.8322], ["H", "2i", 0.1981, 0.3618, 0.754], ["H", "2i", 0.2124, 0.4824, 0.9754], ["H", "2i", 0.2537, 0.0804, 0.9283], ["H", "2i", 0.2293, 0.5204, 0.491], ["H", "2i", 0.319, 0.954, 0.0408], ["H", "2i", 0.3461, 0.925, 0.4919], ["H", "2i", 0.2945, 0.0153, 0.2743], ["H", "2i", 0.4122, 0.3294, 0.9533], ["H", "2i", 0.4451, 0.8819, 0.6172], ["H", "2i", 0.4512, 0.6811, 0.4862], ["H", "2i", 0.4257, 0.5956, 0.81], ["H", "2i", 0.4743, 0.7736, 0.9202], ["O", "2i", 0.1599, 0.3144, 0.4994], ["O", "2i", 0.186, 0.6921, 0.0095], ["N", "2i", 0.2323, 0.3669, 0.9626], ["N", "2i", 0.2656, 0.6384, 0.4882], ["Cl", "2i", 0.2572, 0.4423, 0.3211], ["Cl", "2i", 0.35, 0.7502, 0.1778]], "relaxed_in": "r²SCAN+rVV10", "starting_structure": "a measured one from the Crystallography Open Database"}, "ground_state": {"method": "r²SCAN+rVV10", "program": "dft", "energy_above_hull_meV_per_atom": 241, "magnetic_order": "none"}, "notes_on_the_results": {"notes": ["Every transition is moved up by 0.82 eV, which makes the least direct gap 4.94 eV, as in HSE06. The band gap in HSE06 is 4.86 eV, and without phonons nothing is absorbed between the two.", "The transition across r²SCAN+rVV10's least direct gap, at the zone-boundary point k = (0.5, 0, 0), is forbidden or nearly so: its Kane energy 2|p|²/m is under 0.01 eV. The first transition at that point whose mean Kane energy is 1 eV or more lies 0.33 eV higher. But absorption is strong just above that gap, so the transition across the least direct gap doesn't describe the edge.", "The polarisations' onsets lie close together: their spread, from where one reaches 1 per μm to where all do, is 0.07 eV.", "Up to 12 eV, the mean ε₂, smoothed by 0.1 eV, has a peak of 4.4 at 5.5 eV.", "The remaining notes are on the crystal's structure and ground state.", "Its volume ends 6% smaller than in the measured structure from which it began. The calculation leaves out thermal and zero-point expansion."]}, "run_times": {"this_property": ["HSE06 single point with band energies (80 atoms, 8 k-points, bands at 4 k-points): 37 s on 32 vCPUs (Intel Xeon).", "r²SCAN+rVV10 single point with independent-particle optics (80 atoms, 24 k-points, 12-point k-mesh for the optics, 316 bands, k·p interpolation between the k-points): 2.7 min on 16 vCPUs (Intel Xeon).", "r²SCAN+rVV10 single point with independent-particle optics (80 atoms, 24 k-points, 1 k-point for the optics, 120 empty bands): 2.7 min on 16 vCPUs (Intel Xeon).", "Together these used 1.8 vCPU-hours."]}}